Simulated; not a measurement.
{"formula": "WRh", "space_group": "P4/mmm", "property": "relaxed structure and formation energy", "method": {"name": "r²SCAN", "program": "our DFT code", "known_error": "On alloys and other crystals with few anions or none in our tests, it missed measured formation enthalpies by 0.05 eV per atom and volumes by 1.5% on average. Its competing phases and elements may have used any of our builds. Put on one zero, their energies agreed within 0.13 meV per atom in nine of ten, but about one magnetic run in fifty ended in another state."}, "notes": ["A learned potential took the relaxation's first steps, and DFT finished it. No distortion of lower symmetry was looked for, except any that an order of spins or orbitals brings, so the crystal may be unstable against one.", "The values with spin–orbit coupling rest on a further run, with no atom moved. All the others leave it out. In our tests on six compounds, our DFT code and VASP differed by 0.01 eV per atom on average in the coupling's effect on the formation energy.", "The hull is built from a list of measured and predicted phases of these elements, in the same method. Most of those were relaxed by a learned potential and then loosely by DFT, which in a few left the potential's cell as it was.", "In our tests the cohesive energies of 22 transition metals missed by 0.4 eV per atom on average, and a compound carries its elements' errors in proportion.", "The states at the Fermi level are averaged over about 0.1 eV.", "The formation energy is relative to bcc W and fcc Rh."], "values": {"formation_energy_eV_per_atom": -0.158, "energy_above_hull_meV_per_atom": 40, "cohesive_energy_eV_per_atom": 6.86, "band_gap_eV": 0.0, "states_at_fermi_level_per_eV_per_atom": 0.44, "unenhanced_sommerfeld_coefficient_mJ_per_K2_per_mol_of_atoms": 1.04, "density_g_per_cm3": 16.28, "volume_Å3_per_atom": 14.62, "magnetic_order": "none", "formation_energy_with_spin_orbit_eV_per_atom": -0.145, "band_gap_with_spin_orbit_eV": 0.0, "states_at_fermi_level_with_spin_orbit_per_eV_per_atom": 0.44, "dimensions_of_bonding": 3, "is_polar": false, "nearest_neighbours_Å": {"Rh–Rh": 2.74, "W–W": 2.74}, "neighbours": {"W": "4 W at 2.74 Å and 8 Rh at 2.75 Å [cuboctahedron]", "Rh": "4 Rh at 2.74 Å and 8 W at 2.75 Å [cuboctahedron]"}, "lowest_mixture_of_other_formulas": [{"formula": "WRh2", "space_group": "Pnma", "share_of_atoms": 0.75, "formation_energy_eV_per_atom": -0.264, "structure_is_from": "Alexandria"}, {"formula": "W", "share_of_atoms": 0.25}], "energy_above_that_mixture_meV_per_atom": 40}, "measured": ["Measured on RhW (phase not stated): band gap 0 eV (a metal, no gap)."], "structure": {"cell": {"a": 2.736, "c": 3.907}, "sites": [["W", "1a", 0, 0, 0], ["Rh", "1d", 0.5, 0.5, 0.5]], "relaxed_in": "r²SCAN", "before_relaxation": {"source": "a calculated one from the Alexandria database", "space_group": "P4/mmm", "cell": {"a": 2.758, "c": 3.943}, "sites": [["W", "1a", 0, 0, 0], ["Rh", "1d", 0.5, 0.5, 0.5]]}}, "notes_on_the_results": {"notes": ["Another structure of this formula, one built by analogy with a form of MoRh, in space group Pmma, lies 15 meV per atom above the crystal.", "No lower state came from starting with parallel spins."]}, "run_times": {"relaxation_and_ground_state": ["The learned potential PET-MAD, first guess at the structure, which DFT may not use (2 atoms): 12 s on 4 vCPUs (AMD EPYC).", "Our DFT code, r²SCAN single point, 4 runs (2 atoms): from 6 s (294 k-points, spin-polarised) to 14 s (1,792 k-points, spin-polarised, light settings) on 4 vCPUs (Intel Xeon), summing to 35 s.", "Our DFT code, r²SCAN relaxation, 2 runs (2 atoms): 10 s (2,916 k-points, 4 steps) and 23 s (6,936 k-points, 6 steps) on 4 vCPUs (Intel Xeon).", "Our DFT code, r²SCAN single point with band energies (2 atoms, 1,372 k-points, bands at 603 k-points): 8 s on 4 vCPUs (Intel Xeon).", "Our DFT code, r²SCAN single point with density of states (2 atoms, 5,324 k-points): 27 s on 4 vCPUs (Intel Xeon).", "Our DFT code, r²SCAN+SOC single point with density of states (2 atoms, 5,324 k-points): 14 s on 16 vCPUs (Intel Xeon).", "Together these used 11 vCPU-minutes."]}}